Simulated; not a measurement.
{"formula": "BaThBr6", "space_group": "Pmma", "property": "point defect", "of": {"defect": "Y on Th's site"}, "method": {"name": "DD-RSH-CAM supercell at one k-point, with the atoms held where r²SCAN+rVV10 left them after a search in PBEsol, and corrected for its size", "program": "VASP 6.6.1, with our DFT code for the band gap and the permittivities, and pydefect 0.10.1 for the correction", "known_error": "Four deep acceptors' levels were 0.4 to 1.2 eV deeper than measured."}, "notes": ["Charges from +1 to −1 were calculated, in a supercell of 48 atoms whose images lie 10.5 Å apart. There, at one mean-value k-point, away from Γ, VASP relaxed ten defect structures with PBEsol, and then, with r²SCAN+rVV10, the best at each charge that the defect held. A relaxation stops, often at its first step in the second functional, once it is predicted to gain under 4 meV more in the first or 8 meV in the second, and that gain is counted. One that runs out of steps may have up to 50 meV left. The size correction (after Kumagai and Oba) uses a static permittivity of 7.4 to 14.3 by axis.", "Only the nearest neighbours are listed, so longer bonds may be left out.", "The remaining notes are on the crystal's structure and ground state.", "The gap of a halide in r²SCAN+rVV10 is typically 25 to 35% too narrow, by our tests.", "With spin–orbit coupling a gap in r²SCAN+rVV10 is usually too narrow, so it needn't be nearer the real one than the gap without."], "caution": "Some of these results are doubtful; see the notes after them.", "values": {"host_band_gap_eV": 5.07, "stable_charges": [0, -1], "further_charges_may_be_stable": true, "transition_levels": [{"charges": "0/-1", "above_valence_band_eV": 1.01, "below_conduction_band_eV": 4.06}]}, "structure": {"cell": {"a": 9.434, "b": 4.545, "c": 11.584}, "sites": [["Ba", "2e", 0.25, 0, 0.2472], ["Th", "2f", 0.25, 0.5, 0.7682], ["Br", "2e", 0.25, 0, 0.5899], ["Br", "2f", 0.25, 0.5, 0.0405], ["Br", "4i", 0.0717, 0, 0.8622], ["Br", "4j", 0.0366, 0.5, 0.3497]], "relaxed_in": "r²SCAN+rVV10", "starting_structure": "a calculated one from the Materials Project"}, "ground_state": {"method": "r²SCAN+rVV10", "program": "our DFT code", "energy_above_hull_meV_per_atom": 45, "magnetic_order": "none"}, "notes_on_the_results": {"notes": ["VASP then ran DD-RSH-CAM on three of the defect's structures and on the perfect cell, with the atoms held. Those are the states that were stable in r²SCAN or might become so, and the hybrid hasn't tested any other charge. The valence-band top is the perfect cell's highest level, moved by r²SCAN's step from its k-point to the true top, and the gap of 5.1 eV is DD-RSH-CAM's by our DFT code. These values leave out spin–orbit coupling, which narrows the ground state's gap by 0.17 eV. DD-RSH-CAM's share of exact exchange falls from 100% at short range to 24% at long range, which is the inverse of the crystal's electronic permittivity, and is half way between at 0.4 Å. Where a band edge is made of f levels, DD-RSH-CAM's gap can be far too wide. In our tests of CeO₂ and ThO₂, whose f shells are empty, it is 5.0 and 7.3 eV, where HSE06 gives 3.6 and 6.1.", "As the Fermi level rises through the gap, the defect's charge goes from 0 to −1. (0/−1) lies 1.01 eV above the valence-band top and 4.06 eV below the conduction-band bottom. No positive state was found to be stable in the gap (but no starting structure put a second hole into the first one's distortion).", "Counting from the valence-band top, the study from r²SCAN+rVV10's energies, in HSE06's gap of 4.0 eV, has (0/−1) at 0.99 eV. That puts (0/−1) 3.01 eV below HSE06's conduction-band bottom. That study's energy at a charge of 0 isn't plain r²SCAN's, whose self-interaction tends to spread a carrier. The trapped hole's energy is taken from its orbital, as calculated in the same structure without that carrier.", "At a charge of −1, it has 9 Br at 3.01 to 3.23 Å, where Th had 9 Br at 3.03 to 3.15 Å. At a charge of 0, with one unpaired electron and 89% of the atoms' spin on two Br, it has 9 Br at 2.87 to 3.31 Å, where Th had 9 Br at 3.03 to 3.15 Å, and lies 0.3 Å off the site.", "With self-interaction taken out, the study in r²SCAN traps a hole 0.99 eV from the valence-band top, at a charge of 0. Methods can differ by half an eV or more on such a carrier, even on one structure.", "Much of the conduction-band bottom lies on Th, whose 5f levels r²SCAN+rVV10 misplaces, so the defect's levels are less sure than usual."]}, "run_times": {"this_property": ["Our DFT code, r²SCAN DFPT permittivity and Born charges with their ground state (16 atoms, 20 k-points, further k-points of its own for the field's response): 22 s on 16 vCPUs (AMD EPYC).", "Our DFT code, RPA@r²SCAN dielectric matrix at one q-point with its ground state (16 atoms, 2 k-points, 2,072 empty bands, 150 eV screening cutoff): 2.1 min on 16 vCPUs (Intel Xeon).", "Our DFT code, DD-RSH-CAM single point (16 atoms, 20 k-points): 3.5 min on 16 vCPUs (Intel Xeon).", "Our DFT code, DD-RSH-CAM's screened stand-in single point with band energies (16 atoms, 20 k-points, bands at 2 k-points): 4.2 min on 16 vCPUs (Intel Xeon).", "Our DFT code, r²SCAN single point, 2 runs (16 atoms): 12 s (20 k-points) and 25 s (84 k-points) on 4 vCPUs (AMD EPYC).", "Our DFT code, r²SCAN single point with band energies, 2 runs (16 atoms, 20 k-points): 8 s (bands at 26 k-points) and 18 s (bands at 55 k-points) on 16 vCPUs (AMD EPYC).", "Our DFT code, HSE06 single point with band energies (16 atoms, 20 k-points, bands at 2 k-points): 3.4 min on 16 vCPUs (Intel Xeon).", "Our DFT code, r²SCAN single point with band energies (16 atoms, 63 k-points, bands at 4 k-points): 12 s on 4 vCPUs (Intel Xeon).", "Our DFT code, r²SCAN DFPT Γ-point phonons, permittivity and Born charges with their ground state (16 atoms, 20 k-points, further k-points of its own for the field's response): 46 s on 16 vCPUs (Intel Xeon).", "pydefect, finite-size charge corrections, 18 runs: 2 to 4 s each on 4 vCPUs (AMD EPYC), summing to 44 s.", "Its runs, timed or not, include those on the perfect crystal, and the semilocal search for the defect's structures."]}}